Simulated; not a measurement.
{"formula": "ScMgZr2", "space_group": "Pmm2", "property": "Bader charges", "method": {"name": "r²SCAN, with Bader's analysis of the density", "program": "our DFT code", "known_error": "In our tests on over 100 crystals, our DFT code's and VASP's mean charges of an element differed by 0.01 e in the median, and by about 0.3 e at most, in perchlorates, where our DFT code's match a calculation with all the electrons."}, "notes": ["Sites are numbered by element in the order of the structure's list, and are given only where an element's atoms differ by 0.05 e or more.", "A Bader charge is not an oxidation state: in a salt it's usually smaller, and in an alloy it also counts how the atoms share the space.", "Our own script averages the atoms' charges, and gives any maximum of the density on a bond between two like atoms of a non-metal or metalloid to those atoms.", "Electrons between the atoms, as in an electride, count as an atom's unless the density has a maximum there."], "values": {"mean_charges_e": {"Sc": 1.0, "Mg": 0.87, "Zr": -0.93}, "charges_of_unlike_sites_e": {"Zr1": -0.79, "Zr2": -1.08}, "mean_basin_volumes_Å3": {"Sc": 16.3, "Mg": 12.5, "Zr": 32.4}}, "structure": {"cell": {"a": 3.24, "b": 4.419, "c": 6.537}, "sites": [["Sc", "1a", 0, 0, 0], ["Mg", "1d", 0.5, 0.5, 0.2582], ["Zr", "1a", 0, 0, 0.5236], ["Zr", "1d", 0.5, 0.5, 0.7448]], "relaxed_in": "r²SCAN", "starting_structure": "a calculated one from the Alexandria database"}, "ground_state": {"method": "r²SCAN", "program": "our DFT code", "energy_above_hull_meV_per_atom": 78, "magnetic_order": "none"}, "run_times": {"this_property": ["Our DFT code, r²SCAN single point with Bader charges (4 atoms, 2,310 k-points): 84 s on 4 vCPUs (Intel Xeon)."]}}